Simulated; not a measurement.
{"series": "Interstitial Ag at the Lomer edge dislocation in diamond-cubic elements", "what_changes": "the host", "about": "These values are gathered from the members' own records, and the series may have further members that aren't given here. A pair of members is compared in the methods that have both. The methods disagree on it if two put it in opposite orders, each by more than any stated margin, and it's otherwise too close to tell if one is within that margin. Signs are counted likewise. A percentage is null where the mean size is within the margin. Agreement between methods doesn't show that they're right.", "quantities": [{"quantity": "the binding energy at the best place found, with the Fermi level at mid-gap unless a note says otherwise, in eV (positive for attraction)", "methods_and_checks": ["Plane-wave PAW DFT, on periodic arrays of dislocations 1 to 4 nm apart. r²SCAN relaxed the structures, and the other methods are single points. This kind of calculation missed its small check against measurements. In Si, r²SCAN binds neutral O 44% and neutral B 90% more strongly than measured, and neutral Au 53% more weakly, though measurements average over sites. A weaker check of sites, mostly against images of nitride alloys, passed with 9 of 10: in eight cases in GaN, AlN and diamond (four from one experiment) r²SCAN puts the solute on the observed side of the core, as its size alone would, and in GaN it picks the dislocation that gathers more Al, but not the one that gathers more Mg. Binding energies in other hosts, and the charge levels, are unchecked."], "members": [{"member": "Si", "note": "Its charge is +1 at the core and +1 in the perfect crystal. Its record lists doubts.", "r²SCAN": 1.28, "HSE06": 1.27, "dielectric-dependent r²SCAN hybrid": 1.28}, {"member": "Ge", "note": "Its charge is +1 at the core and +1 in the perfect crystal. Its Fermi level is 12% of the way up the gap. In r²SCAN the clean cell would itself take up charge at that Fermi level, so the neutral line isn't the true reference there. Its record lists other doubts.", "r²SCAN": 1.15, "HSE06": 1.11, "dielectric-dependent r²SCAN hybrid": 1.15}], "agreement": {"margin": 0.03, "all methods": {"on_each_member's_sign": {"agree": 2, "disagree": 0}, "on_each_pair's_order": {"agree": 1, "disagree": 0}}, "HSE06 against r²SCAN": {"on_each_member's_sign": {"agree": 2, "disagree": 0}, "on_each_pair's_order": {"agree": 1, "disagree": 0}, "mean_difference": -0.025, "mean_absolute_difference_as_percent_of_the_mean_size": 2.1, "mean_absolute_difference_in_changes_between_members_as_percent_of_their_mean_size": 23.1}, "dielectric-dependent r²SCAN hybrid against r²SCAN": {"on_each_member's_sign": {"agree": 2, "disagree": 0}, "on_each_pair's_order": {"agree": 1, "disagree": 0}, "mean_difference": 0.0, "mean_absolute_difference_as_percent_of_the_mean_size": 0.0, "mean_absolute_difference_in_changes_between_members_as_percent_of_their_mean_size": 0.0}}}]}